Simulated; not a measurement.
{"formula": "MgCr2O6", "space_group": "C2/m", "property": "effective masses", "method": {"name": "r²SCAN+U without spin–orbit coupling or phonons, as the bare bands' conductivity masses, averaged over each edge's carriers at 300 K", "program": "The DFT code and BoltzTraP2 26.3.1"}, "notes": ["A carrier's mass is the harmonic mean over directions.", "The distance to the next band is the least at one k-point, among the states within 0.1 eV of the edge.", "The moments are held in their order, which a real crystal may have lost at 300 K. Another order, even of nearly the same energy, can halve or double a heavy mass.", "Values are capped at 50 mₑ. A heavier mass is only rough, and the interpolation's noise can make it far too light.", "These masses can depend strongly on the U, and with the same U two codes differed by a quarter in one of our tests. Real carriers in such a crystal may hop as small polarons, which are left out.", "The remaining notes are on the crystal's structure and ground state.", "r²SCAN+U can choose the wrong magnetic order, or give one to a crystal that really has none."], "caution": "Some of these results are doubtful; see the notes after them.", "values": {"electron_mass_mₑ": 6.4, "electron_masses_by_direction_mₑ": {"along b": 2.5, "along a": 15, "normal to the ab plane": "over 50"}, "electron_density_of_states_mass_mₑ": 14, "effective_density_of_conduction_states_at_300_K_per_cm3": 1.3e+21, "distance_to_the_next_conduction_band_of_its_spin_eV": 0.01, "hole_mass_mₑ": 3.8, "hole_masses_by_direction_mₑ": {"along b": 1.5, "along a": 8.1, "normal to the ab plane": "over 50"}, "hole_density_of_states_mass_mₑ": 4.8, "effective_density_of_valence_states_at_300_K_per_cm3": 2.6e+20, "distance_to_the_next_valence_band_of_its_spin_eV": 0.33}, "structure": {"cell": {"a": 9.791, "b": 3.559, "c": 6.594, "beta": 102.49}, "sites": [["Mg", "2a", 0, 0, 0], ["Cr", "4i", 0.2406, 0, 0.6782], ["O", "4i", 0.094, 0, 0.7468], ["O", "4i", 0.2298, 0, 0.3862], ["O", "4i", 0.3803, 0, 0.8815]], "relaxed_in": "r²SCAN+U (U = 1 eV on Cr)", "starting_structure": "a calculated one from the Alexandria database"}, "ground_state": {"method": "r²SCAN+U", "program": "dft", "energy_above_hull_meV_per_atom": 122, "magnetic_order": "antiferromagnetic", "kind_of_order_is_decided_in_this_method": false}, "notes_on_the_results": {"notes": ["Electrons: 2.48 mₑ along b, 14.7 along a and 4900 normal to the ab plane, with a harmonic mean of 6.36. Their density-of-states mass, with all bands and valleys, is 13.9 mₑ. At the edge's own wavevector, the next band of its spin lies 0.07 eV higher. Among the states within 0.1 eV of the edge, that vertical distance falls to about 0.01 eV.", "Holes: 1.51 mₑ along b, 8.05 along a and 15000 normal to the ab plane, with a harmonic mean of 3.81. Their density-of-states mass, with all bands and valleys, is 4.76 mₑ. At the edge's own wavevector, the next band of its spin lies 0.37 eV lower. Among the states within 0.1 eV of the edge, that vertical distance falls to about 0.33 eV.", "The gap of these bands, 0.98 eV, is well under HSE06's, 2.57, but HSE06 can overstate the gaps of such compounds, so either may be the nearer.", "The magnetic cell is twice as large as the crystal's primitive cell. That folds the bands, so the next band can be the same one, brought from another wavevector.", "The remaining notes are on the crystal's structure and ground state.", "Another structure of this formula, one from Alexandria in space group Amm2, lies 38 meV per atom below the crystal.", "The magnetic order is undecided, since the lowest states are too close to rank with confidence.", "The gap depends on the order: in r²SCAN+U and on the same k-points, another state, with a net moment of 2.0 μB per formula unit, has a gap that is 0.09 eV narrower.", "In our tests on oxides of tetravalent or pentavalent Cr, so narrow a gap in r²SCAN with a U was typically a quarter of HSE06's. So it may be several times too narrow, though the only one that we could set against measurement was too wide."], "on_the_method": {"known_error": "We have no test on magnets or on bands as narrow as its electrons' and holes', whose masses depend strongly on the functional and the U, and whose real carriers often hop as small polarons."}}, "run_times": {"this_property": ["r²SCAN+U single point with band energies, 6 runs (18 atoms, 192 k-points, spin-polarised): from 8 s (bands at 2 k-points) to 38 s (bands at 320 k-points) on 16 vCPUs (AMD EPYC), summing to 2.7 min.", "BoltzTraP2, band interpolation and Boltzmann transport (18 atoms, 8 bands, 597 irreducible k-points): 8 s on 4 vCPUs (AMD EPYC).", "Together these used 44 vCPU-minutes."]}}